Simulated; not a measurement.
{"formula": "BaW2TeO9", "space_group": "P2_1", "property": "point defect", "of": {"defect": "Nb on W's site", "site": ["W", "2a", 0.2797, 0.5201, 0.2638]}, "method": {"name": "r²SCAN supercell at one k-point, searched from several starting structures in PBEsol, relaxed in VASP, given its energies by single points in our DFT code, corrected for its size, and set against HSE06's band edges", "program": "VASP 6.6.1 for the supercells' structures, with our DFT code for their energies, our DFT code for the band edges and the permittivity, and pydefect 0.10.1 for the correction", "known_error": "Twenty-four acceptors' levels were 0.26 eV from measured ones on average, and mostly too deep, and localised holes were up to 0.8 eV too deep; formation energies were 0.5 eV off for Schottky and Frenkel pairs, nearly all in halides, and a like calculation of neutral oxygen vacancies was 0.8 eV off. All those tests but the oxygen vacancies' had VASP's energies for the supercells, and not our DFT code's. The cells weren't relaxed again in our DFT code, which would usually change the energies only slightly. A capture's relaxation and emission peak are more sensitive to that."}, "notes": ["Charges from +1 to −1 were calculated, in a supercell of 104 atoms whose images lie 11.6 Å apart. There, at one mean-value k-point, away from Γ, VASP relaxed eleven defect structures with PBEsol, and then, with r²SCAN, the best at each charge that the defect held. A relaxation stops, often at its first step in the second functional, once it is predicted to gain under 4 meV more in the first or 8 meV in the second, and that gain is counted. One that runs out of steps may have up to 50 meV left. The size correction (after Kumagai and Oba) uses a static permittivity of 13 to 23 by axis. Of two sites it is on the one that is lowest at a charge of −1, by 0.01 eV in PBEsol. Its other charges were started only there, and on another site its levels may differ.", "Where Nb has a partly filled d or f shell, its levels are less sure, since r²SCAN misplaces such a shell.", "The remaining notes are on the crystal's structure and ground state.", "A real form can lie above another if it is made at high pressure or temperature. DFT can also misrank two forms, as r²SCAN puts rutile above anatase, and hcp Co above bcc.", "In a wide-gap oxide of Ti, V, Nb, Ta, Mo or W, the gap in r²SCAN is typically 0 to 15% below the measured edge of absorption, by our tests."], "caution": "Some of these results are doubtful; see the notes after them.", "values": {"host_band_gap_eV": 4.61, "stable_charges": null, "transition_levels": [{"charges": "+1/0", "above_valence_band_eV": null, "below_conduction_band_eV": null}, {"charges": "0/-1", "above_valence_band_eV": 1.2, "below_conduction_band_eV": 3.41, "kind": "hole localised at the defect"}], "formation_energy_with_fermi_level_at_valence_band_top_eV": {"+1": null, "0": 2.0, "-1": 3.2}, "formation_energy_with_fermi_level_in_mid_gap_eV": 0.89, "growth_for_these_energies": {"favours_the_defect": "most", "chemical_potentials_from_elements_at_0_K_eV": {"Nb": -7.48, "W": -5.95}, "in_equilibrium_with": ["O₂ gas at 1000 K and 1 bar", "solid TeO₂ from the Materials Project", "solid WO₃ from the Materials Project", "solid Nb₂Te₄O₁₃ from the Materials Project"]}, "unpaired_electrons": {"+1": null, "0": 1, "-1": 0}, "capture_of_a_carrier": {"charge_before": 0, "captures": "electron", "zero_phonon_line_eV": 3.41, "relaxation_energy_eV": 1.42, "mean_phonon_energy_meV": 49, "huang_rhys_factor": 29.3, "classical_barrier_to_nonradiative_capture_eV": 0.7, "emission_peak_if_radiative_eV": 1.99, "emission_width_at_300_K_eV": 0.72}}, "structure": {"cell": {"a": 5.518, "b": 7.471, "c": 8.914, "beta": 90.38}, "sites": [["Ba", "2a", 0.2339, 0, 0.4372], ["W", "2a", 0.2797, 0.5201, 0.2638], ["W", "2a", 0.2777, 0.6985, 0.8243], ["Te", "2a", 0.1231, 0.2588, 0.9134], ["O", "2a", 0.0117, 0.144, 0.7037], ["O", "2a", 0.0399, 0.4813, 0.8289], ["O", "2a", 0.0494, 0.3413, 0.1254], ["O", "2a", 0.2074, 0.6779, 0.0564], ["O", "2a", 0.2123, 0.7195, 0.6314], ["O", "2a", 0.2692, 0.3719, 0.416], ["O", "2a", 0.4668, 0.9047, 0.8562], ["O", "2a", 0.4826, 0.0463, 0.1712], ["O", "2a", 0.478, 0.6844, 0.3334]], "relaxed_in": "r²SCAN", "starting_structure": "a measured one from the Crystallography Open Database"}, "ground_state": {"method": "r²SCAN", "program": "our DFT code", "energy_above_hull_meV_per_atom": 8, "magnetic_order": "none"}, "notes_on_the_results": {"notes": ["Aligned by the mean electrostatic potential, HSE06's valence-band top lies 0.60 eV below r²SCAN's, and its conduction-band bottom 0.42 eV above r²SCAN's, whose gap is 3.59 eV with the supercell's settings. These values leave out spin–orbit coupling, which narrows the ground state's gap by 0.08 eV. Unless it is said below, a deep level stays put while those edges move, so its depth changes by that edge's shift.", "The formation energies and levels are from single points in our DFT code with r²SCAN, at the same k-point, on the structures that VASP relaxed: the perfect cell's and the defect's at charges of +1, 0 and −1, and also as the trapped hole distorts it. The elements' energies are our DFT code's too, as the chemical potentials are. The structures, the spins, the orbitals that decide which states count and the relaxation that follows a capture are VASP's. So are r²SCAN's own gap and band edges above, and the energy by which the perfect crystal traps a carrier, which therefore compares only roughly with the energies here.", "At the level (0/−1) the hole is localised on a pair of O that were 2.83 Å apart. Its energy is taken from the orbital that it empties, in the distorted cell with that orbital filled, since r²SCAN would spread it out, and moves with the valence-band top from r²SCAN to HSE06.", "At a charge of −1, it has 4 O at 1.82 to 2.08 Å, where W had 4 O at 1.75 to 1.97 Å. At a charge of +1, it has 4 O at 1.79 to 2.08 Å, where W had 5 O at 1.75 to 2.21 Å (of which 1 O is now 2.26 Å away), and lies 0.4 Å off the site, and 2 O atoms have moved 0.9 to 1.1 Å off their sites. At a charge of 0 the defect has the localised hole. It is shared by two O, which close from 2.83 to 2.55 Å and hold 60% and 30% of its orbital.", "At a charge of 0 the defect can capture an electron from the conduction-band bottom, which frees 3.41 eV. The atoms then move, by 6.3 amu^½ Å in mass-weighted distance, and give 1.42 eV to phonons, so the emission peaks at 1.99 eV. Of that relaxation, 0.33 eV is the correction for the cell's size, mostly for the ions' polarisation beyond it. The motion and its forces are only those within the cell. By the forces that set off that motion, the phonons' mean energy is 49 meV, and so the Huang–Rhys factor is 29. That makes the band 0.62 eV wide at half its height in the cold, and 0.72 eV at 300 K. The two states' parabolas cross 0.70 eV up, which is the classical barrier to capture without light. Any error in HSE06's gap passes into these energies. Stiff modes rule the phonons' mean energy, so the Huang–Rhys factor is a lower bound. This isn't the light of a transition within Nb's own d or f shells, which wasn't calculated. The electron is taken from its band's edge, though by this method it first traps itself in this crystal, by 0.67 eV, which would lower the zero-phonon line by as much. In our tests in GaN, this method's emission peaks were 0.15 to 0.9 eV too low.", "By this method a hole also traps itself in the perfect crystal, by 0.71 eV, so no more than the rest of its depth binds it to the defect.", "O₂ is taken as no richer than at 1000 K and 1 bar, and all else is at 0 K. With the Fermi level less than 1.41 eV below the conduction-band bottom its energy is below zero, so it would form until it had pushed the Fermi level back.", "The charge 0 is stable by only 0.01 eV, which is within this method's error, so it may not be stable at all. This Nb has no valence electron left to give once the defect's charge is −1, so at +1 the further holes are on the host's atoms. Only the nearest neighbours are listed, so longer bonds may be left out. In such a compound of W, HSE06's gap may be too wide as well as too narrow, and the levels' depths err with it. The edges' error also passes into the formation energies of charged states, and of those with a shallow or localised carrier.", "With two or more holes, this defect may have a lower structure than the search found, since two O atoms can then bond, and not every pair was tried. So the values that this is likeliest to change aren't given, and the others are for the structures that were found.", "The remaining notes are on the crystal's structure and ground state.", "The crystal lies 8 meV per atom above another structure of this formula, in space group Pnma."]}, "run_times": {"this_property": ["Our DFT code, HSE06 single point with band energies (26 atoms, 16 k-points, bands at 5 k-points): 3.2 min on 16 vCPUs (AMD EPYC).", "Our DFT code, r²SCAN single point with band energies (26 atoms, 48 k-points, bands at 4 k-points): 15 s on 16 vCPUs (AMD EPYC).", "Our DFT code, r²SCAN DFPT Γ-point phonons, permittivity and Born charges with their ground state (26 atoms, 24 k-points, further k-points of its own for the field's response): 88 s on 16 vCPUs (AMD EPYC).", "pydefect, finite-size charge corrections, 21 runs: 2 to 4 s each on 4 vCPUs, summing to 61 s.", "Our DFT code, r²SCAN single point, 5 runs (104 atoms, 1 k-point): from 48 s to 1.8 min (spin-polarised) on 4 vCPUs (Intel Xeon), summing to 5.5 min.", "Our DFT code, r²SCAN single point with band energies (26 atoms, 48 k-points, bands at 14 k-points): 53 s on 4 vCPUs (Intel Xeon).", "Its runs, timed or not, include those on the perfect crystal, and any on an element, but not those behind its hull of competing phases."]}}